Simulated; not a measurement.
{"formula": "Mg2MnF6", "space_group": "P-31m", "property": "infrared spectrum", "method": {"name": "r²SCAN+U (U = 1.7 eV on Mn), from the harmonic vibrations at Γ and the Born charges, with those charges from Berry phases, and with the electronic permittivity in HSE06", "program": "dft", "known_error": "In our tests of r²SCAN on 200 measured infrared and Raman lines of 41 crystals, half of the frequencies were within 1.6% and nine in ten within 7%, soft ones worst, but no intensity was compared with a measurement; none of those tests was on a magnet."}, "notes": ["In our tests HSE06's electronic permittivity was 5% below the measured one in MnO, and 7 to 25% below PBEsol+U's in four oxides.", "By symmetry, the optical modes are 2A1g + 4Eg, seen in Raman spectra alone; 3A2u + 4Eu, seen in infrared spectra alone; and A1u + 2A2g, seen in neither.", "Only a few kinds of bond are examined in naming a mode's motion, so it may also stretch others.", "The lines are at their harmonic, transverse frequencies. Stability away from Γ wasn't calculated. Intensities are areas, averaged over directions and for a mole of the formula as it's written. A relative one has the largest as 100, and is null where symmetry forbids the line. Brackets give the direction of the field that is absorbed. Only the main shares of the kinetic energy are given.", "The remaining notes are on the crystal's structure and ground state.", "In our tests on five chlorides and bromides, the gap in r²SCAN with a U was up to 1.5 eV too narrow. We have tested no fluoride, whose gap may be several eV too narrow.", "r²SCAN+U can choose the wrong magnetic order, or give one to a crystal that really has none."], "caution": "The crystal's structure or ground state is in some doubt; see the notes after the results.", "values": {"infrared_active_lines": 7, "strongest_line_cm-1": 426, "its_intensity_km_per_mol": 1189, "total_intensity_km_per_mol": 2366, "highest_polar_longitudinal_frequency_cm-1": 594, "lines": [{"frequency_cm-1": 144, "symmetry": "A2u (∥ c)", "relative_intensity": 11, "raman_active": false, "kinetic_energy": "F 60%, Mn 40%"}, {"frequency_cm-1": 174, "symmetry": "A2g", "relative_intensity": null, "raman_active": false, "kinetic_energy": "Mg 64%, F 36%"}, {"frequency_cm-1": 190, "symmetry": "Eg", "relative_intensity": null, "raman_active": true, "kinetic_energy": "F 98%"}, {"frequency_cm-1": 206, "symmetry": "Eu (⊥ c)", "relative_intensity": 25, "raman_active": false, "kinetic_energy": "Mn 55%, F 44%"}, {"frequency_cm-1": 259, "symmetry": "Eu (⊥ c)", "relative_intensity": 0, "raman_active": false, "kinetic_energy": "F 65%, Mg 18%, Mn 16%"}, {"frequency_cm-1": 286, "symmetry": "A1g", "relative_intensity": null, "raman_active": true, "kinetic_energy": "F 100%"}, {"frequency_cm-1": 298, "symmetry": "A2u (∥ c)", "relative_intensity": 4, "raman_active": false, "kinetic_energy": "F 52%, Mn 35%"}, {"frequency_cm-1": 313, "symmetry": "Eg", "relative_intensity": null, "raman_active": true, "kinetic_energy": "F 99%"}, {"frequency_cm-1": 350, "symmetry": "Eu (⊥ c)", "relative_intensity": 9, "raman_active": false, "kinetic_energy": "F 97%"}, {"frequency_cm-1": 367, "symmetry": "Eg", "relative_intensity": null, "raman_active": true, "kinetic_energy": "F 66%, Mg 34%"}, {"frequency_cm-1": 396, "symmetry": "A2g", "relative_intensity": null, "raman_active": false, "kinetic_energy": "F 64%, Mg 36%", "motion": "stretches Mg–F"}, {"frequency_cm-1": 397, "symmetry": "A1u", "relative_intensity": null, "raman_active": false, "kinetic_energy": "F 100%", "motion": "stretches Mg–F"}, {"frequency_cm-1": 426, "symmetry": "Eu (⊥ c)", "relative_intensity": 100, "raman_active": false, "kinetic_energy": "Mg 59%, F 41%", "motion": "stretches Mg–F"}, {"frequency_cm-1": 427, "symmetry": "A2u (∥ c)", "relative_intensity": 48, "raman_active": false, "kinetic_energy": "Mg 65%, F 35%", "motion": "stretches Mg–F"}, {"frequency_cm-1": 465, "symmetry": "Eg", "relative_intensity": null, "raman_active": true, "kinetic_energy": "Mg 64%, F 36%", "motion": "stretches Mg–F"}, {"frequency_cm-1": 474, "symmetry": "A1g", "relative_intensity": null, "raman_active": true, "kinetic_energy": "F 100%"}]}, "structure": {"cell": {"a": 5.127, "c": 4.545}, "sites": [["Mg", "2c", "1/3", "2/3", 0], ["Mn", "1b", 0, 0, 0.5], ["F", "6k", 0.3454, 0, 0.2315]], "relaxed_in": "r²SCAN+U (U = 1.7 eV on Mn)", "starting_structure": "a calculated one from the Alexandria database"}, "ground_state": {"method": "r²SCAN+U", "program": "dft", "energy_above_hull_meV_per_atom": 23, "magnetic_order": "antiferromagnetic", "kind_of_order_is_decided_in_this_method": false}, "notes_on_the_results": {"notes": ["The Born charges, as means over directions and each element's atoms, are 2.02 for Mg, 2.32 for Mn and −1.06 for F. A line's dipole needn't follow from the mean Born charges, since their principal values run from −1.41 to −0.78 for F.", "The remaining notes are on the crystal's structure and ground state.", "The magnetic order is undecided, since the lowest states are too close to rank with confidence.", "The gap depends on the order: in r²SCAN+U and on the same k-points, another state, with a net moment of 5.0 μB per formula unit, has a gap that is 0.42 eV narrower."]}, "run_times": {"this_property": ["r²SCAN+U finite-difference Γ-point phonons with their ground state (18 atoms, 48 k-points, spin-polarised): 16 min on 4 vCPUs (AMD EPYC 9R45).", "r²SCAN+U single point with Berry-phase polarisation, 3 runs (18 atoms, 75 k-points, spin-polarised): 43 s to 7.4 min each on 4 vCPUs, summing to 12 min.", "r²SCAN+U single point with Berry-phase polarisation, 4 runs (18 atoms, 75 k-points, spin-polarised): 31 to 61 s each on 16 vCPUs (AMD EPYC), summing to 2.9 min.", "HSE06 single point (18 atoms, 18 k-points, spin-polarised): 15 s on 16 vCPUs (AMD EPYC).", "HSE06 DFPT permittivity and Born charges with their ground state (18 atoms, 18 k-points, spin-polarised): 2.8 min on 16 vCPUs (Intel Xeon).", "Together these used 3.5 vCPU-hours."]}}